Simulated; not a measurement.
{"formula": "K3Pd2O4", "space_group": "Cmcm", "property": "band gap", "method": {"name": "HSE06, without phonons or spin–orbit coupling", "program": "dft", "known_error": "We have no test on such magnets, and in our tests on 44 magnetic insulators of 3d metals HSE06 missed the measured gap by 0.7 eV on average."}, "notes": ["The remaining notes are on the crystal's structure and ground state.", "Without a U, r²SCAN can turn an insulating oxide or halide with moments into a metal.", "r²SCAN can give a metal moments that are too large, or that the real one lacks, and can choose the wrong order."], "caution": "Some of these results are doubtful; see the notes after them.", "values": {"band_gap_eV": 0.69, "gap_type": "direct", "valence_top_at": "Γ", "conduction_bottom_at": "Γ", "least_direct_gap_eV": 0.69, "sizes_of_the_largest_moments_within_atomic_spheres_μB": {"Pd": 0.32, "O": 0.12}}, "structure": {"cell": {"a": 6.128, "b": 9.184, "c": 11.292}, "sites": [["K", "4c", 0, 0.2856, 0.25], ["K", "8f", 0, 0.3533, 0.5675], ["Pd", "4a", 0, 0, 0], ["Pd", "4c", 0, 0.9211, 0.25], ["O", "16h", 0.2121, 0.0848, 0.6145]], "relaxed_in": "r²SCAN", "starting_structure": "a calculated one from the Materials Project"}, "ground_state": {"method": "r²SCAN", "program": "dft", "energy_above_hull_meV_per_atom": 0, "band_gap_eV": 0.0, "magnetic_order": "ferromagnetic", "kind_of_order_is_decided_in_this_method": false}, "notes_on_the_results": {"notes": ["Both edges belong to the minority spin.", "HSE06 can hold up moments and open a false gap in a compound of a 4d or 5d metal that is really a metal, as many ruthenates and molybdates are.", "The structure was relaxed as a metal's, since r²SCAN leaves it no gap.", "The remaining notes are on the crystal's structure and ground state.", "The magnetic order is undecided, since the lowest states are too close to rank with confidence."]}, "run_times": {"this_property": ["HSE06 single point with band energies, 2 runs (18 atoms, 75 k-points, spin-polarised): 2.2 min (bands at 5 k-points) and 2.5 min (bands at 10 k-points) on 16 vCPUs (Intel Xeon).", "PBEsol+U single point (18 atoms, 12 k-points, spin-polarised): 7 s on 4 vCPUs (Intel Xeon 6975P-C).", "HSE06 single point (18 atoms, 75 k-points, spin-polarised): 3.9 min on 16 vCPUs (AMD EPYC).", "Together these used 2.3 vCPU-hours."]}}